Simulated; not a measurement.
{"formula": "Fr2AmBr4", "space_group": "I4/mmm", "property": "Bader charges", "method": {"name": "r²SCAN+rVV10, with Bader's analysis of the density", "program": "our DFT code", "known_error": "In our tests on over 100 crystals, our DFT code's and VASP's mean charges of an element differed by 0.01 e in the median, and by about 0.3 e at most, in perchlorates, where our DFT code's match a calculation with all the electrons."}, "notes": ["A Bader charge is not an oxidation state: in a salt it's usually smaller, and in an alloy it also counts how the atoms share the space.", "Our own script averages the atoms' charges, and gives any maximum of the density on a bond between two like atoms of a non-metal or metalloid to those atoms.", "The values leave out spin–orbit coupling.", "The remaining notes are on the crystal's structure and ground state.", "Nearly all the compounds of Am and Fr from which the hull is built are copies of like elements' compounds, so a missing competing phase is likelier than usual.", "A partly filled 5f shell has several states in r²SCAN, and a calculation can end in one that is up to 0.1 eV per atom above the lowest, with another gap and another ranking of the magnetic orders. In our tests against measurement, r²SCAN bound trivalent americium too weakly, by about 0.8 eV for each Am atom, and tetravalent by 0.4. So it can make americium divalent where it really isn't.", "The ground state's moments on americium are the spins alone, without the orbital moments that spin–orbit coupling brings. In trivalent americium, the usual kind, the orbital moment cancels the spin, so americium may really have no moment.", "r²SCAN puts the filled 5f levels of americium too high and the empty ones too low, so the real gap may be much wider than r²SCAN's, as it was by 1.5 to 2 eV in our tests of three dioxides.", "The ground state's two gaps alone don't show whether spin–orbit coupling has inverted the bands.", "With spin–orbit coupling a gap in r²SCAN+rVV10 is usually too narrow, unless the bands are inverted, so it needn't be nearer the real one than the gap without.", "r²SCAN+rVV10 can choose the wrong magnetic order, or give one to a crystal that really has none."], "caution": "The crystal's structure or ground state is in some doubt; see the notes after the results.", "values": {"mean_charges_e": {"Fr": 0.87, "Am": 1.46, "Br": -0.8}, "mean_basin_volumes_Å3": {"Fr": 46.8, "Am": 23.0, "Br": 43.7}}, "structure": {"cell": {"a": 5.836, "c": 18.296}, "sites": [["Fr", "4e", 0, 0, 0.3599], ["Am", "2a", 0, 0, 0], ["Br", "4c", 0, 0.5, 0], ["Br", "4e", 0, 0, 0.1632]], "relaxed_in": "r²SCAN+rVV10", "starting_structure": "a guess, made by putting other elements into another crystal's structure, with its cell estimated from like compounds, by learned potentials and a fit to DFT's volumes"}, "ground_state": {"method": "r²SCAN+rVV10", "program": "our DFT code", "energy_above_hull_meV_per_atom": 36, "magnetic_order": "ferromagnetic", "kind_of_order_is_decided_in_this_method": false}, "notes_on_the_results": {"notes": ["The basins leave out 6% of the cell, where the density is under 0.001 electrons per bohr³.", "The remaining notes are on the crystal's structure and ground state.", "The magnetic order is undecided, since the lowest states are too close to rank with confidence."]}, "run_times": {"this_property": ["Our DFT code, r²SCAN+rVV10 single point with Bader charges (7 atoms, 200 k-points, spin-polarised): 1.8 min on 4 vCPUs (Intel Xeon)."]}}